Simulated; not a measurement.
{"formula": "HgCd2Te2Se", "space_group": "Cmc2_1", "property": "phonon spectrum", "method": {"name": "harmonic phonons by finite displacements in r²SCAN+rVV10", "program": "The DFT code for the forces and phonopy 4.13 for the dynamical matrices, with our own scripts for the force constants, their interpolation and the sums", "known_error": "In our tests of r²SCAN on insulators without moments, the highest optical frequency at Γ, without any longitudinal shift, was typically 1.3% from the measured one (91 crystals) and the entropy at 298 K 1.2% (62), with nine in ten within about 6 and 4%, but one soft polar mode was 30% too low. Those tests had phonopy's usual interpolation, and not this one, which hasn't been tested against measurement. It's least sure for the softest sound waves, which it can make too stiff or too soft, and so for the displacements, above all in layers, chains or molecules."}, "notes": ["The force constants are from frozen waves at 6 distinct wavevectors, on a superlattice that is at least 14 Å across.", "The LO–TO splitting is from Born charges and ε∞ found by perturbation theory with r²SCAN.", "The optical frequencies at Γ are without the shift of the longitudinal modes.", "The sums over the modes are given whether or not the crystal survives to each temperature, and leave out anharmonicity and thermal expansion.", "An instability between the calculated wavevectors could be missed, as could a weak one to a uniform strain.", "The Debye temperature is that of a Debye spectrum with the same mean frequency, and can lie far from the usual one, which rests on the sound waves.", "Wavevectors q are in the reciprocal axes of the conventional cell.", "The values leave out spin–orbit coupling.", "The remaining notes are on the crystal's structure and ground state.", "Without spin–orbit coupling, a narrow gap in r²SCAN+rVV10 of a compound of Sb, Te, Hg or Tl can be too wide as well as too narrow.", "With spin–orbit coupling a gap in r²SCAN+rVV10 is usually too narrow, so it needn't be nearer the real one than the gap without."], "structure": {"cell": {"a": 13.528, "b": 7.801, "c": 7.404}, "sites": [["Hg", "4a", 0, 0.1631, 0], ["Cd", "8b", 0.158, 0.3232, 0.4751], ["Te", "8b", 0.1656, 0.3336, 0.8561], ["Se", "4a", 0, 0.1575, 0.361]], "relaxed_in": "r²SCAN+rVV10", "starting_structure": "a calculated one from the Alexandria database"}, "values": {"has_imaginary_modes": false, "highest_frequency_cm-1": 195, "optical_frequencies_at_gamma_cm-1": [20, 22, 32, 34, 36, 40, 40, 42, 44, 46, 93, 98, 99, 103, 104, 127, 127, 128, 135, 137, 137, 138, 138, 148, 149, 149, 150, 159, 161, 174, 174, 182, 185], "highest_longitudinal_frequency_at_gamma_cm-1": 195, "frequencies_at_zone_boundary_cm-1": {"q = (0, 0, 1/2)": [19, 19, 20, 20, 23, 23, 28, 28, 42, 42, 43, 43, 70, 70, 105, 105, 107, 107, 131, 131, 132, 132, 138, 138, 145, 145, 145, 145, 150, 150, 163, 163, 175, 175, 182, 182], "q = (1/2, 1/2, 0)": [21, 22, 25, 26, 28, 28, 35, 37, 38, 39, 43, 45, 64, 68, 94, 102, 102, 108, 128, 129, 134, 135, 135, 141, 143, 143, 147, 148, 148, 152, 158, 162, 177, 178, 183, 185], "q = (1, 0, 0)": [22, 23, 25, 25, 26, 30, 32, 36, 37, 40, 42, 46, 69, 69, 87, 102, 104, 110, 126, 130, 132, 134, 142, 142, 143, 144, 145, 146, 147, 154, 158, 162, 172, 175, 183, 191], "q = (1, 0, 1/2)": [22, 22, 25, 25, 31, 31, 36, 36, 36, 36, 38, 38, 87, 87, 88, 88, 105, 105, 128, 128, 138, 138, 143, 143, 145, 145, 147, 147, 148, 148, 159, 159, 174, 174, 184, 184], "q = (1/2, 1/2, 1/2)": [22, 22, 24, 24, 30, 30, 35, 35, 36, 36, 40, 40, 81, 81, 92, 92, 107, 107, 132, 132, 134, 134, 142, 142, 144, 144, 147, 147, 149, 149, 160, 160, 177, 177, 182, 182]}, "dispersion_cm-1": {"(ζ, 0, 0)": {"ζ = 0": [0, 0, 0, 20, 22, 32, 34, 38, 40, 41, 42, 44, 46, 93, 98, 100, 103, 104, 127, 127, 129, 137, 137, 138, 138, 148, 149, 149, 150, 150, 159, 161, 174, 174, 182, 195], "ζ = 1/2*": [16, 17, 23, 28, 30, 32, 33, 35, 38, 41, 42, 42, 45, 88, 90, 99, 107, 108, 128, 130, 130, 132, 138, 140, 144, 146, 146, 147, 148, 153, 159, 160, 173, 174, 182, 193], "ζ = 1": [22, 23, 25, 25, 26, 30, 32, 36, 37, 40, 42, 46, 69, 69, 87, 102, 104, 110, 126, 130, 132, 134, 142, 142, 143, 144, 145, 146, 147, 154, 158, 162, 172, 175, 183, 191]}, "(0, ζ, 0)": {"ζ = 0": [0, 0, 0, 20, 22, 32, 34, 36, 40, 41, 42, 44, 46, 94, 98, 99, 103, 104, 127, 127, 128, 135, 137, 138, 138, 147, 148, 149, 150, 155, 159, 166, 174, 179, 182, 185], "ζ = 1/2*": [20, 21, 24, 25, 29, 30, 31, 33, 38, 39, 44, 45, 60, 83, 84, 102, 106, 109, 128, 129, 131, 135, 136, 142, 142, 143, 147, 148, 150, 150, 158, 163, 177, 179, 182, 184], "ζ = 1": [22, 23, 25, 25, 26, 30, 32, 36, 37, 40, 42, 46, 69, 69, 87, 102, 104, 110, 126, 130, 132, 134, 142, 142, 143, 144, 145, 146, 147, 154, 158, 162, 172, 175, 183, 191]}, "(0, 0, ζ)": {"ζ = 0": [0, 0, 0, 20, 22, 33, 34, 36, 40, 41, 42, 44, 46, 93, 98, 99, 103, 104, 127, 128, 128, 135, 137, 138, 138, 147, 148, 149, 150, 155, 161, 168, 174, 177, 182, 185], "ζ = 1/4*": [13, 13, 21, 22, 28, 28, 33, 35, 39, 41, 41, 42, 44, 89, 102, 103, 103, 106, 128, 129, 130, 135, 136, 138, 141, 146, 147, 148, 149, 153, 161, 166, 174, 177, 182, 184], "ζ = 1/2": [19, 19, 20, 20, 23, 23, 28, 28, 42, 42, 43, 43, 70, 70, 105, 105, 107, 107, 131, 131, 132, 132, 138, 138, 145, 145, 145, 145, 150, 150, 163, 163, 175, 175, 182, 182]}}, "density_of_states": {"bin_width_cm-1": 10, "percent_of_modes": [0, 1, 14, 13, 6, 1, 1, 1, 3, 4, 7, 0, 4, 10, 18, 5, 3, 6, 5, 0]}, "mean_frequency_cm-1": 101, "mean_frequency_by_element_cm-1": {"Hg": 58, "Cd": 95, "Te": 108, "Se": 145}, "debye_temperature_of_the_mean_frequency_K": 195, "widest_gap_cm-1": 16, "branch_groups": [{"branches": 18, "range_cm-1": [0, 110], "kinetic_energy_percent": {"Cd": 40, "Hg": 29, "Te": 24}}, {"branches": 18, "range_cm-1": [126, 195], "kinetic_energy_percent": {"Te": 43, "Se": 26, "Cd": 26}}], "zero_point_energy_meV_per_atom": 18.9, "vibrational_free_energy_meV_per_atom": {"50 K": 16, "100 K": 7, "200 K": -27, "298 K": -72, "600 K": -254, "1000 K": -556}, "vibrational_entropy_J_per_K_mol_atoms": {"50 K": 12.0, "100 K": 23.8, "200 K": 39.2, "298 K": 48.7, "600 K": 65.9, "1000 K": 78.6}, "isochoric_heat_capacity_J_per_K_mol_atoms": {"50 K": 13.3, "100 K": 20.3, "200 K": 23.6, "298 K": 24.3, "600 K": 24.8, "1000 K": 24.9}, "isochoric_specific_heat_at_298_K_J_per_g_K": 0.192, "mean_on_site_force_constant_N_per_m": {"Hg": 63, "Cd": 79, "Te": 105, "Se": 109}, "rms_displacement_along_one_axis_at_298_K_Å": {"Hg": 0.196, "Cd": 0.163, "Te": 0.142, "Se": 0.143}, "rms_displacement_along_one_axis_at_0_K_Å": {"Hg": 0.049, "Cd": 0.05, "Te": 0.043, "Se": 0.047}, "rms_displacement_by_axis_at_298_K_Å": {"Hg": {"a": 0.193, "b": 0.2, "c": 0.194}, "Cd": {"a": 0.16, "b": 0.164, "c": 0.165}, "Te": {"a": 0.144, "b": 0.142, "c": 0.138}, "Se": {"a": 0.135, "b": 0.146, "c": 0.147}}}, "ground_state": {"method": "r²SCAN+rVV10", "program": "dft", "energy_above_hull_meV_per_atom": 35, "magnetic_order": "none"}, "notes_on_the_results": {"notes": ["For the interpolation, each force constant, apart from the dipoles' part, which is summed by Ewald's method, is shared among its pair's periodic images, with weights that fall as the seventh power of their distance, and the shares are then adjusted to meet Born and Huang's conditions of rotational invariance and zero stress. That leaves the modes at the superlattice's own wavevectors as they were calculated.", "The zone's boundary is listed only where a wave doubles the cell. The softest mode there has 62% of its kinetic energy on Hg, 18% on Te and 12% on Cd. Hg moves furthest.", "The dispersion's lines are in the reciprocal axes of the conventional cell, and run from Γ up to the wave that doubles the primitive cell. A point with * is interpolated, which is least sure for the lowest branches, and can make a real mode imaginary, or an imaginary one real. At ζ = 0 the longitudinal modes have their shift for that direction."]}, "run_times": {"this_property": ["r²SCAN+rVV10 single point (12 atoms, 128 k-points): 83 s on 4 vCPUs (AMD EPYC).", "r²SCAN+rVV10 single point, 86 runs: from 27 s (12 atoms, 128 k-points) to 2.6 min (24 atoms, 64 k-points) on 16 vCPUs (AMD EPYC), summing to 97 min.", "r²SCAN DFPT permittivity and Born charges with their ground state (12 atoms, 5×5×5 k-mesh, further k-points of its own for the field's response): 9.0 min on 4 vCPUs (Intel Xeon Platinum 8488C).", "phonopy, phonon spectrum and thermal properties from given force constants (12 atoms): 4 s on 4 vCPUs (Intel Xeon).", "phonopy, phonon spectrum and thermal properties from given force constants (12 atoms): 14 s on 1 vCPU (Intel Xeon).", "phonopy, phonon density of states from given force constants (12 atoms): 4 s on 1 vCPU (Intel Xeon).", "phonopy, phonon dispersion from given force constants (12 atoms): 1 s on 1 vCPU (Intel Xeon).", "Together these used 27 vCPU-hours."]}}